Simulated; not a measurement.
{"formula": "Cu3Mn(PO4)4", "space_group": "Pm", "property": "magnetic moments under pressure", "method": {"name": "r²SCAN+U (U = 1.7 eV on Mn), from cells of slightly less and more volume with the shape and atoms relaxed, at 0 K", "program": "dft", "known_error": "In our tests of r²SCAN on three strongly magnetic metals, the net moment's fall with pressure was within 12% of the measured one in two of them, but three times too small in YFe₂, and in 29 crystals whose d ln m/d ln V was 1 or more, another meta-GGA found no magnetic order in half, and typically differed by a factor of two in the rest."}, "notes": ["The remaining notes are on the crystal's structure and ground state.", "r²SCAN binds monovalent Cu in oxides too weakly against divalent Cu and the metal, by about 0.1 eV for each Cu atom in our test against measurement. So it makes Cu₂O unstable against CuO and Cu, though the real one is stable.", "r²SCAN+U can choose the wrong magnetic order, or give one to a crystal that really has none."], "caution": "The crystal's structure or ground state is in some doubt; see the notes after the results.", "values": {"log_moment_slope_with_log_volume": 0.32, "hydrostatic_bulk_modulus_GPa": 74.9}, "structure": {"cell": {"a": 4.682, "b": 5.681, "c": 9.596, "beta": 90.68}, "sites": [["Cu", "1a", 0, 0, 0], ["Cu", "1a", 0.3693, 0, 0.5011], ["Cu", "1b", 0.5041, 0.5, 0.9571], ["Mn", "1b", 0.8884, 0.5, 0.4521], ["P", "1a", 0.5495, 0, 0.8174], ["P", "1a", 0.8425, 0, 0.3136], ["P", "1b", 0.0558, 0.5, 0.1382], ["P", "1b", 0.3242, 0.5, 0.6362], ["O", "1a", 0.1633, 0, 0.3332], ["O", "1a", 0.2299, 0, 0.8388], ["O", "1a", 0.6065, 0, 0.6624], ["O", "1a", 0.7635, 0, 0.1601], ["O", "1b", 0.1235, 0.5, 0.2957], ["O", "1b", 0.2735, 0.5, 0.7905], ["O", "1b", 0.6417, 0.5, 0.6057], ["O", "1b", 0.735, 0.5, 0.1204], ["O", "2c", 0.2099, 0.2907, 0.0648], ["O", "2c", 0.1578, 0.2958, 0.5597], ["O", "2c", 0.7097, 0.209, 0.8924], ["O", "2c", 0.697, 0.2153, 0.3891]], "relaxed_in": "r²SCAN+U (U = 1.7 eV on Mn)", "starting_structure": "a calculated one from the Materials Project"}, "ground_state": {"method": "r²SCAN+U", "program": "dft", "energy_above_hull_meV_per_atom": 71, "magnetic_order": "antiferromagnetic"}, "notes_on_the_results": {"notes": ["With 2% less and more volume (steps of 0.02 in ln V), and the shape and atoms relaxed, in the same magnetic order, the pressure changes by +1.58 and −1.42 GPa, which is a bulk modulus of 74.9 GPa. Each 1% of volume changes a by 0.32%, b by 0.39% and c by 0.28%, and the angles too.", "The integral of the spin density's size, which is 0.33 μB per atom, changes by −0.50% when squeezed and by +0.78% when stretched, so d ln m/d ln V is 0.32.", "The remaining notes are on the crystal's structure and ground state.", "The crystal comes out as a metal with its U, which suits insulators: a U favours moments, and an order of charges or orbitals that would open a gap can be missed."]}, "run_times": {"this_property": ["r²SCAN+U relaxation in a fixed cell, 7 runs (48 atoms, 180 k-points, spin-polarised): from 1.7 min (3 steps) to 11 min (7 steps) on 16 vCPUs, summing to 33 min."]}}